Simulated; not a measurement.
{"title": "the first reaction of H• near the Si–Si back bond of (*Si)₂SiCl₂, on Si₀.₅Ge₀.₅(100)-(2×1), with one Cl on each dimer atom (after 1 Cl₂), at site 6", "sort": "an etchant's first reaction at a bond", "process": "chemical etching, by neutral molecules or atoms in a vacuum, with no ions, light or solvent", "equation": "the surface + H(g) → H (on its neighbour Si48), with none of the surface's bonds parted", "notation": "A star marks an atom that is bound to the rest of the solid, a dot a dangling bond, and (g) one molecule or atom in the gas.", "surface": "Si₀.₅Ge₀.₅(100)-(2×1), with one Cl on each dimer atom. The surface had already been through (*GeCl)(*Si)₂SiCl + Cl₂(g) → (*Si)₂SiCl₂ + *GeCl₂. Each earlier step gave the lowest such product that a search found, whatever its barrier.", "molecules": ["H, hydrogen atom"], "method": {"slab": "The slab was cut from the bulk crystal, with 7 atomic layers and an H-capped back. The lowest 2 layers and their H are held. For this record DFT relaxed all but the 32 held atoms of the slab's 82 (Ge₂₈Si₂₈H₁₆Cl₁₀), in a periodic cell of 11.07 by 11.07 Å at 90° (1.22 nm²) that is 25 Å high. The cell's sides and the held atoms' places were set beforehand, with our DFT code, another plane-wave PAW code.", "dft": "Plane-wave PAW DFT in VASP 6.6.1, with a cutoff of 500 eV, a 2×2 mesh of k-points shifted from Γ by 0.5 and 0.5 of a step, Gaussian smearing of 0.01 eV and a dipole correction. Each gas is one molecule in a box, at the same cutoff. The PAW datasets are VASP's Cl_h, Ge_GW, H_GW and Si, whose projectors are applied in real space on slabs. Structures were converged on r²SCAN+rVV10's own forces, to 0.03 eV/Å unless a doubt says otherwise, by our optimiser, in which a learned potential only chooses the next point. Each energy is then a single point from a fresh start, with its total moment held at a whole number. Where a closed shell on a slab had orbitals that polarise easily, or a narrow gap, a start with opposed moments was tried too, and a triplet if that won, if the gap was narrow or, in r²SCAN+rVV10, if one atom had filled and empty levels close together. A molecule with a small gap was tried at other total moments. Other methods began from r²SCAN+rVV10's moments, and on a slab kept an open shell's total. The lowest state is given, and that search can miss a lower one. The values in HSE06-D3(BJ), rev-vdW-DF2 and RPBE are such single points on r²SCAN+rVV10's structures, and not those methods' own minima or saddles. RPBE has no dispersion term, so can put a state that dispersion binds, as it does a large adsorbed molecule, far too high. Short launches in RPBE start each run, seed its spins, and print the charges of r²SCAN+rVV10's orbitals, which they then hold still. Their energies and forces, of which VASP can warn, aren't used. HSE06's exact exchange is on VASP's coarser grid (PRECFOCK = Fast), which by an estimate puts about 1% of such cases off by 0.02 to 0.05 eV, or over 10% of a small value.", "search": "Paths were searched with the potential PET-MAD (PET-MAD-S 1.6, learned from r²SCAN without spin), with D3(BJ) added. From 3 choices of reacting atoms it relaxed 80 poses with the bonds half made, tried to climb from 6 of them to saddles, and drove the bonds from 26 other starts, and found 0 paths. The choices were of these sorts: at the reacting atom; at its neighbour. One of the lowest paths was then tried in DFT. Each saddle has a negative curvature in DFT, and was followed down on both sides. A lower path, or another reaction altogether, may exist. Any barrier between the gas and the path's start wasn't searched for in DFT. Beside those counts, a second search from 23 new starts, with another learned potential, offered DFT one further path. The path that is given came from it. Paths that begin after some other reaction were refused.", "clusters": "A value “on a cluster” is the slab's in HSE06-D3(BJ), plus the named method's less HSE06-D3(BJ)'s on H13GeSi4, which is cut from each structure around the reacting atoms, with H on its 12 cut bonds. A gas is its own cluster. Those runs are PySCF's, all-electron and scalar-relativistic (X2C), with density fitting and no counterpoise correction. The functionals are in x2c-TZVPPall with added diffuse functions, and the VV10 and rVV10 terms are evaluated on densities that were converged without them. CCSD(T) is on restricted Hartree–Fock orbitals in x2c-TZVPPall, with a frozen core, and without the empty natural orbitals that MP2 and HSE06 hardly fill. MP2 adds those orbitals and the step to x2c-QZVPPall with diffuse functions, without extrapolating. Whatever the cluster leaves out, such as most of a molecule's binding by dispersion, stays the hybrid's. In six steps of deposition, ωB97M-V's values on a cluster lay a mean 0.07 eV (6%) from its values on the whole slab in our DFT code, mostly binding more, and 0.19 eV (25%) for one adsorption.", "zero_point_terms": "They are harmonic, from the vibrations of 6 atoms at and around the reacting bonds, with all the others held. DFT's are from central differences of 0.03 Å, which soften the turning of an X–H, so that a free H₂'s or HF's reads up to about 200i cm⁻¹. "}, "known_errors": ["For five abstractions of H from silanes and germane by H or Br atoms in the gas, whose measured activation energies are 0.03 to 0.22 eV, r²SCAN+rVV10 and HSE06-D3(BJ) gave no barrier, and CCSD(T) on r²SCAN+rVV10's paths was 67% too low, so all missed our mark. The highest step of one atom's removal didn't predict the measured activation energies of eight whole etches of Si and SiO₂, and missed our mark. Three of those, all by halogens or their atoms, had a stage for which no path to a stable product was found, and the other five were off by 0.8 eV on average (about 80%). These checks, and any counts of repeated searches, are from calculations in our DFT code, another code. The quickest 26 of 28 steps that were searched afresh in both codes had the same sort of outcome, though in one a search found only a part of the path. Their r²SCAN+rVV10 barriers and other energies differed by a mean 0.018 eV (under 2%), and by at most 0.05 eV but for two reaction energies (0.13 and 0.28 eV), whose searches probably found different products. The other 2 weren't compared.", "In a random 44 steps with a whole barrier, a harder search from another seed moved that by a mean 0.04 eV (3%), and lowered no highest saddle by over 0.05 eV, but in two it found only a barrier 0.3 or 0.5 eV (5 or 48%) higher. Of eight with a partial or stray path, it lowered one by 1.05 eV (75% of those barriers' mean). Of 11 with no barrier, it gave a saddle in one. ", "Energies are electronic ones, extrapolated to no smearing, with no zero-point, thermal or entropy terms and no spin–orbit coupling. They hold for this slab and coverage, and the slab's size wasn't varied for this case.", "A surface that earlier steps prepared may not be in its lowest form. ", "Only this bond was searched, so the etchant may react more easily at another. "], "doubts": ["Semilocal DFT spreads an unpaired electron too widely, which usually lowers a radical's barriers, and can remove them.", "The alloy is one random arrangement, with each layer half Ge and every dimer Si–Ge, whereas Ge gathers at a real face.", "Some of these results are doubtful; see the notes after them."], "reacting_bonds": {"mechanism_searched": "A search for the cleavage of just this bond found no path from the whole etchant and surface. So this one asked only for the radical's binding to either of its atoms, and the equation tells what followed.", "how_the_search_began": "at its neighbour", "bonds_to_form": ["Si48–H83"]}, "outcome": "One saddle was found on the path.", "values": [{"quantity": "barrier", "definition": "The energy of the saddle less that of the path's start.", "eV": {"r²SCAN+rVV10": 0.09, "CCSD(T) on a cluster": 0.15, "HSE06-D3(BJ)": 0.14, "rev-vdW-DF2": 0.1, "RPBE": 0.24, "ωB97M-V on a cluster": 0.18}, "agreement": "The slab's 3 methods with dispersion span 0.05 eV.", "zero_point_term_to_add_eV": {"r²SCAN+rVV10": 0.01}}, {"quantity": "saddle's energy from the gas", "definition": "The energy of the saddle less that of the reactants apart. It's negative where the saddle lies below the gas's level.", "eV": {"r²SCAN+rVV10": 0.02, "CCSD(T) on a cluster": 0.13, "HSE06-D3(BJ)": 0.11, "rev-vdW-DF2": 0.03, "RPBE": 0.31, "ωB97M-V on a cluster": 0.15}, "agreement": "The slab's 3 methods with dispersion agree on the sign, and span 0.09 eV.", "zero_point_term_to_add_eV": {"r²SCAN+rVV10": 0.04}}, {"quantity": "reverse barrier", "definition": "The energy of the saddle less that of the path's end.", "eV": {"r²SCAN+rVV10": 0.85, "CCSD(T) on a cluster": null, "HSE06-D3(BJ)": 0.78, "rev-vdW-DF2": 0.99, "RPBE": 0.97, "ωB97M-V on a cluster": null}, "agreement": "The slab's 3 methods with dispersion span 0.21 eV, or 25% of r²SCAN+rVV10's value.", "zero_point_term_to_add_eV": {"r²SCAN+rVV10": -0.11}}, {"quantity": "largest rise", "definition": "Each method's own largest rise from one state to a later one, between the reactants and the products, among the states that it calculated. In r²SCAN+rVV10 it's from the path's start to the saddle.", "eV": {"r²SCAN+rVV10": 0.09, "CCSD(T) on a cluster": 0.15, "HSE06-D3(BJ)": 0.14, "rev-vdW-DF2": 0.1, "RPBE": 0.31, "ωB97M-V on a cluster": 0.18}, "agreement": "The slab's 3 methods with dispersion span 0.05 eV.", "zero_point_term_to_add_eV": {"r²SCAN+rVV10": 0.01}}, {"quantity": "adsorption energy", "definition": "The energy of the path's start less that of the reactants apart. It's negative where the gas binds, before it reacts. Only places near the reacting sites were searched.", "eV": {"r²SCAN+rVV10": -0.07, "CCSD(T) on a cluster": -0.02, "HSE06-D3(BJ)": -0.03, "rev-vdW-DF2": -0.07, "RPBE": 0.07, "ωB97M-V on a cluster": -0.02}, "agreement": "The slab's 3 methods with dispersion agree on the sign, and span 0.04 eV. RPBE, without dispersion, has the opposite sign to r²SCAN+rVV10.", "zero_point_term_to_add_eV": {"r²SCAN+rVV10": 0.03}}, {"quantity": "reaction energy", "definition": "The energy of the path's end less that of the reactants apart. It's negative where the step releases energy. The product is the minimum in which this path ends, and may not be the lowest.", "eV": {"r²SCAN+rVV10": -0.83, "CCSD(T) on a cluster": null, "HSE06-D3(BJ)": -0.68, "rev-vdW-DF2": -0.96, "RPBE": -0.66, "ωB97M-V on a cluster": null}, "agreement": "The slab's 3 methods with dispersion agree on the sign, and span 0.28 eV, or 34% of r²SCAN+rVV10's value. RPBE, without dispersion, has the same sign as r²SCAN+rVV10.", "zero_point_term_to_add_eV": {"r²SCAN+rVV10": 0.15}}], "rate_constants": {"about": "log₁₀ of rates in s⁻¹ over one saddle at one site, by harmonic transition-state theory. Each takes its method's energies, and r²SCAN+rVV10's quantum vibrations of the atoms that the zero-point terms cover, with those under 50 cm⁻¹ raised to that. The spread is that of the methods with dispersion. It isn't the whole error, since tunnelling, other paths, anharmonic motion and the other atoms' entropy are left out. None is given where a barrier is too low for the theory, or from a molecule that the method binds by under 3kT. They haven't been checked against measurements, and aren't rates of growth or etching.", "tables": [{"of": "From the gas over the saddle. It's for a free site and an ideal gas at 1 Torr, and holds while adsorbed molecules mostly desorb again. None is given where they would mostly fill the site.", "rates": [{"celsius": 25, "log10_per_second": {"r²SCAN+rVV10": 4.5, "CCSD(T) on a cluster": 2.6, "HSE06-D3(BJ)": 3.0, "rev-vdW-DF2": 4.3, "RPBE": -0.5, "ωB97M-V on a cluster": 2.2}, "spread_in_decades": 2.3}, {"celsius": 250, "log10_per_second": {"r²SCAN+rVV10": 4.8, "CCSD(T) on a cluster": 3.7, "HSE06-D3(BJ)": 3.9, "rev-vdW-DF2": 4.7, "RPBE": 2.0, "ωB97M-V on a cluster": 3.5}, "spread_in_decades": 1.3}, {"celsius": 600, "log10_per_second": {"r²SCAN+rVV10": 5.0, "CCSD(T) on a cluster": 4.4, "HSE06-D3(BJ)": 4.5, "rev-vdW-DF2": 4.9, "RPBE": 3.3, "ωB97M-V on a cluster": 4.2}, "spread_in_decades": 0.8}]}, {"of": "Backwards from the path's end over the saddle.", "rates": [{"celsius": 25, "log10_per_second": {"r²SCAN+rVV10": 0.2, "HSE06-D3(BJ)": 1.2, "rev-vdW-DF2": -2.3, "RPBE": -2.0}, "spread_in_decades": 3.5}, {"celsius": 250, "log10_per_second": {"r²SCAN+rVV10": 5.7, "HSE06-D3(BJ)": 6.3, "rev-vdW-DF2": 4.4, "RPBE": 4.5}, "spread_in_decades": 1.9}, {"celsius": 600, "log10_per_second": {"r²SCAN+rVV10": 8.8, "HSE06-D3(BJ)": 9.1, "rev-vdW-DF2": 7.9, "RPBE": 8.0}, "spread_in_decades": 1.2}]}]}, "notes": ["CCSD(T) on a cluster gave no energy for the path's end. A closed shell or a doublet on the cluster can't stand for the slab's spin.", "ωB97M-V on a cluster gave no energy for the path's end. A closed shell or a doublet on the cluster can't stand for the slab's spin."], "states": {"about": "All of these are r²SCAN+rVV10's, unless a key names another method. An atom's number is its place in the cell, and a bonded neighbour is any atom within about 1.3 times the sum of the covalent radii, which at a saddle can be a mere contact. Energies count from the surface before the step, with any arriving gas far away. An imaginary wavenumber is from DFT's curvature along a direction that the optimiser's model gave, so its size is roughly a lower limit. Stiff vibrations are the harmonic ones above 1300 cm⁻¹, of the atoms around the reacting bonds alone. An atom's moment is that within its Voronoi cell. A slab's gap and edges are those of the whole thin slab at its k-points, surface states and underside included, so they aren't the material's own. Those points omit Γ, so they can overstate even the slab's gap, and serve only to compare states. The dipole is the whole cell's, and is positive where its positive end is on top. Bader's charges are left out where their basins were doubtful, and on a slab with covalent bonds between like atoms, where their signs can mislead. Hirshfeld's are on another scale, and are usually several times smaller. ", "in_order": [{"state": "the surface before the step", "is": "a minimum", "bonded_neighbours_Å": {"Si48": "Si55 2.33, Si35 2.35, Si40 2.35, Ge56 2.41"}, "hirshfeld_charges_e": {"Si48": -0.02}, "gap_eV": {"r²SCAN+rVV10": 1.42, "HSE06-D3(BJ)": 1.84}, "band_edges_from_the_vacuum_eV": {"r²SCAN+rVV10": {"highest_filled": -6.28, "lowest_empty": -4.85}, "HSE06-D3(BJ)": {"highest_filled": -6.56, "lowest_empty": -4.72}}, "dipole_e_Å": -0.9}, {"state": "the arriving gas", "is": "an atom of H", "bonded_neighbours_Å": {"H83": "none"}, "hirshfeld_charges_e": {"H83": 0.0}, "moments_muB": {"molecule": 1.0, "H83": 1.0}}, {"state": "the path's start", "is": "a minimum", "energy_eV": -0.07, "lengths_Å": {"Si48–H83": 5.39}, "bonded_neighbours_Å": {"Si48": "Si55 2.33, Si35 2.35, Si40 2.35, Ge56 2.41", "H83": "none"}, "hirshfeld_charges_e": {"Si48": -0.02, "H83": -0.01}, "moments_muB": {"cell": 1.0, "H83": 0.96}, "gap_eV": {"r²SCAN+rVV10": 1.42, "HSE06-D3(BJ)": 1.84}, "dipole_e_Å": -0.91}, {"state": "the saddle", "is": "a saddle", "energy_eV": 0.02, "lengths_Å": {"Si48–H83": 3.95}, "bonded_neighbours_Å": {"Si48": "Si55 2.35, Si40 2.35, Si35 2.37, Ge56 2.42", "H83": "none"}, "hirshfeld_charges_e": {"Si48": -0.01, "H83": -0.03}, "moments_muB": {"cell": 1.0, "H83": 0.88}, "gap_eV": {"r²SCAN+rVV10": 1.44, "HSE06-D3(BJ)": 1.86}, "dipole_e_Å": -0.89}, {"state": "the path's end", "is": "a minimum", "energy_eV": -0.83, "lengths_Å": {"Si48–H83": 1.55}, "stiff_vibrations_per_cm": [1775], "bonded_neighbours_Å": {"Si48": "H83 1.55, Si55 2.34, Si40 2.35, Si35 2.61, Ge56 2.49", "H83": "Si48 1.55"}, "hirshfeld_charges_e": {"Si48": -0.01, "H83": -0.07}, "moments_muB": {"cell": 1.0, "Si35": 0.25, "H83": 0.19, "Ge56": 0.15}, "gap_eV": {"r²SCAN+rVV10": 0.5, "HSE06-D3(BJ)": 0.83}, "dipole_e_Å": -0.9}]}, "structures": {"about": "Positions in Å of the reacting groups and the atoms that hold them, with the vacuum along +z. The minima and saddles are r²SCAN+rVV10's. The slab is periodic in its plane, so two bonded atoms may be printed a cell apart.", "the path's start": "Si35 2.72 -0.02 12.41; Si40 0.00 2.82 12.51; Si48 1.40 1.39 13.73; Si55 0.04 0.05 15.07; Ge56 3.20 2.25 15.08; H83 -0.20 2.77 18.69", "the saddle": "Si35 2.69 0.00 12.44; Si40 0.00 2.83 12.51; Si48 1.36 1.41 13.79; Si55 -0.02 0.02 15.09; Ge56 3.21 2.25 15.09; H83 -0.02 2.78 17.22", "the path's end": "Si35 2.68 0.06 12.51; Si40 -0.03 2.82 12.44; Si48 1.23 1.62 14.02; Si55 -0.05 0.02 15.14; Ge56 3.37 2.20 15.16; H83 0.84 2.68 15.08"}, "notes_on_the_results": {"doubts": ["The layer is crowded, with a Cl of the reacting atom 2.99 Å from another atom's, and the energies include that strain or its relief.", "At the saddle none of the step's own bonds is clearly forming or breaking: each is either well beyond a bond's length or little changed by the unstable mode, in which H83 moves most. So it's either a very loose saddle or that of another motion on the way, such as a group's turning. Values that rest on it are this path's, and a better path may lie lower."]}, "run_times": ["search for the lowest product with the learned potential PET-MAD and D3(BJ), 2 runs (82 to 83 atoms): 193 to 205 s each on 16 vCPUs (AMD EPYC).", "relaxations with the learned potential PET-MAD and D3(BJ) (82 atoms): 173 s on 8 vCPUs (AMD EPYC).", "search for the step's paths with the learned potential PET-MAD and D3(BJ), 2 runs (83 atoms): 3,481 to 3,823 s each on 16 vCPUs (AMD EPYC).", "starts for a second search with the learned potential PET-MAD and D3(BJ), 2 runs (83 atoms): 153 to 293 s each on 8 vCPUs (AMD EPYC).", "searches for saddles and their ends with a learned potential, and not DFT, 2 runs (83 atoms): 107 to 110 s each on one shared H100.", "single points on a second search's paths with the learned potential PET-MAD and D3(BJ) (83 atoms): 49 s on 4 vCPUs (AMD EPYC).", "single points of a molecule or a capped cluster in HSE06-D3(BJ), ωB97M-V, r²SCAN+rVV10, in a triple-zeta basis, in PySCF, 4 runs (1 to 18 atoms): 7 to 261 s each on 8 vCPUs (AMD EPYC, Intel Xeon).", "CCSD(T) of a molecule or a capped cluster in a triple-zeta basis, with MP2 in a quadruple-zeta one, in PySCF, 2 runs (1 to 17 atoms): 4 to 281 s each on 8 vCPUs (AMD EPYC, Intel Xeon).", "CCSD(T) of a molecule or a capped cluster in a triple-zeta basis, with MP2 in a quadruple-zeta one, in PySCF, 2 runs (18 atoms): 904 to 1,502 s each on 16 vCPUs (AMD EPYC).", "search for open lines to the bond with the learned potential PET-MAD and D3(BJ) (83 atoms): 280 s on 16 vCPUs (Intel Xeon).", "search for an intact product with the learned potential PET-MAD and D3(BJ) (83 atoms): 495 s on 16 vCPUs (AMD EPYC)."]}